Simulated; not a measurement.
{"formula": "Rb2ThI4Br2", "space_group": "C2/m", "property": "orbital make-up of the electronic states", "method": {"name": "r²SCAN+rVV10, with Löwdin's projections of the states", "program": "our DFT code", "known_error": "In our tests on 61 crystals, our DFT code and VASP agreed within 0.05 eV on a centre and 1 point on a share nine times in ten, but another choice of orbitals often changes a share by 10 to 60% of itself, and typically moves a centre by 0.1 eV, or by 0.3 for an early metal's d and 0.7 for a metal's p."}, "notes": ["Our DFT code projects the states on free atoms' orbitals, made orthogonal by Löwdin's method, and our own script averages over energy, so counts and shares are approximate.", "A shell's centre is the mean energy of the middle 80% of its filled states, over all its element's atoms, and its marks are the means around their 10% and 90% points. Its count includes its share of the bonds, so a formally empty shell has one too.", "Energies are from the valence-band top, and states are counted down to −12 eV, or −17 for Rb 4p, Th 6d, I 5p and Br 4p. A shell may have gaps between its marks, so its centre is a mean and needn't be a level. Weight in a distant band can pull a mark far out, and the centre too.", "The shares of the highest filled and the lowest empty state are means over any states that are degenerate with them. Those within 0.3 eV can differ, since a flatter band nearby can outweigh that state.", "In reality the 5f states of Th are much changed by spin–orbit coupling and by correlation, which are left out, so their figures are only a rough guide.", "The rest of the states lies in shells that aren't named, such as most elements' outer s, or in no orbital, as between the atoms. Most metals' empty p shells aren't projected on, so their neighbours' counts and shares take in part of that weight.", "The d shell of Th is wide enough to take in part of the neighbours' states, so its weight in the filled states can be too high.", "The f shell of Th is empty in the free atom, so its count is mixed in from other states, and its weight in the filled states depends much on the projection.", "r²SCAN puts the empty f levels of Th too low, so their share of the lowest empty states can be too high.", "These states are calculated without spin–orbit coupling, which would split Br 4p, I 5p, Rb 4p, Th 5f and Th 6d.", "The remaining notes are on the crystal's structure and ground state.", "The gap of a halide in r²SCAN+rVV10 is typically 25 to 35% too narrow, by our tests.", "With spin–orbit coupling a gap in r²SCAN+rVV10 is usually too narrow, so it needn't be nearer the real one than the gap without."], "structure": {"cell": {"a": 13.784, "b": 8.373, "c": 8.479, "beta": 128.48}, "sites": [["Rb", "4i", 0.2487, 0, 0.7714], ["Th", "2a", 0, 0, 0], ["I", "8j", 0.0408, 0.2571, 0.2947], ["Br", "4i", 0.2541, 0, 0.184]], "relaxed_in": "r²SCAN+rVV10", "starting_structure": "a calculated one from the Alexandria database"}, "values": {"filled_shells": {"Rb 4p": {"electrons_per_atom": 6.0, "centre_eV": -10.03, "lower_mark_eV": -10.1, "upper_mark_eV": -10.0}, "Th 6d": {"electrons_per_atom": 2.3, "centre_eV": null, "lower_mark_eV": null, "upper_mark_eV": -1.2}, "Th 5f": {"electrons_per_atom": 0.7, "centre_eV": -0.92, "lower_mark_eV": -2.1, "upper_mark_eV": -0.4}, "I 5p": {"electrons_per_atom": 5.4, "centre_eV": -1.11, "lower_mark_eV": -2.2, "upper_mark_eV": -0.4}, "Br 4p": {"electrons_per_atom": 5.4, "centre_eV": -1.77, "lower_mark_eV": -2.7, "upper_mark_eV": -0.7}}, "shares_within_0.3_eV_of_the_valence_band_top_percent": {"I 5p": 92, "Br 4p": 5, "Th 5f": 2, "the rest": 1}, "shares_within_0.3_eV_of_the_conduction_band_bottom_percent": {"Th 5f": 84, "Th 6d": 9, "I 5p": 3, "the rest": 4}, "shares_of_the_highest_filled_state_percent": {"I 5p": 99}, "shares_of_the_lowest_empty_state_percent": {"Th 6d": 75, "I 5p": 13, "the rest": 13}}, "ground_state": {"method": "r²SCAN+rVV10", "program": "our DFT code", "energy_above_hull_meV_per_atom": 15, "magnetic_order": "none"}, "notes_on_the_results": {"notes": ["Part of Th 6d lies far down, among the s bands, which pull its lower mark down to −11.8 eV, and can pull its centre too, which comes out at −2.92 eV, so neither is given as a value.", "The highest energy at which Rb 4p holds most of the states is −9.94 eV, and the next band begins 6.80 eV above that."]}, "run_times": {"this_property": ["Our DFT code, r²SCAN+rVV10 single point with density of states (9 atoms, 5×5×5 k-mesh, 10×10×10 k-mesh for the density of states): 73 s on 16 vCPUs (Intel Xeon)."]}}